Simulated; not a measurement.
{"subject": "Segregation of Ti to the coincidence interface of Cu(111) with O-terminated α-quartz SiO2(0001)", "series": ["Guests at the coincidence interface of Cu(111) with O-terminated α-quartz SiO2(0001), in which the guest changes", "Ti at the interfaces of Cu (fcc), in which the other material or the faces that meet changes"], "method": "Plane-wave PAW r²SCAN in our DFT code, at a cutoff of 540 eV, with no spin–orbit coupling, zero-point energy or entropy. The periodic cell has 138 sites and one guest for every 0.66 nm² of the interface, 8.8 Å from its images. Its size is fixed, and its second interface, whose atoms are held, is 14.3 Å away across the Cu. The learned potential PET-MAD proposed forms at the interface from 24 starts. r²SCAN relaxed 5 of those forms, mostly the likeliest to be lowest. The perfect crystal, in a cell of 108 sites, was searched likewise. The starts had the guest both on sites and in holes, and an atom that it replaces goes to the perfect crystal. A guest beside a vacancy wasn't tried, and a large one may lie lower there. Nor was it tried on the sites of the SiO2 or inside that, where it may lie lower. Relaxations ran to 0.015 eV/Å, looser than the program's default, on 6 k-points with a Gaussian smearing of 0.25 eV. Each energy is a single point on 36 k-points, at a smearing of 0.15 eV, with a search for lower electronic states, extrapolated to no smearing. In those the program solves a few k-points and interpolates to the rest, which isn't its default, and the search's trials take a coarser mesh. The other cells' meshes are about as dense. The other methods are such single points on r²SCAN's lowest structures, scaled to their own volume of Cu: PBEsol (510 eV, lengths × 0.9964) and RPBE (510 eV, lengths × 1.0269). Neighbours are an element's atoms up to 1.25 times as far as its nearest. A segregation energy is a form's energy less that of the guest's lowest form in the perfect crystal, so a negative one means that the interface binds it. Whether the guest would dissolve or precipitate isn't tested.", "known_errors": "In our tests on 6 cases at interfaces, twice the area moved the lowest segregation energy by 0.04 eV on average (8% of the mean size, and at most 0.11 eV), and the change in the work of separation by 0.07 eV on average (8% of the mean size, and at most 0.18 eV). Harder searches on other potentials found a form over 0.05 eV lower, in the bulk or at the interface, in none of 20 random cases, and on the faces in 4 of 20. None of those tests had a compound wire or SiO2. ", "lab_check": "Too few measurements could be compared to pass or fail our segregation energies at interfaces. Against the only one, a loosely measured enthalpy at Al's interface with Al₂O₃, r²SCAN bound the guest too weakly, by 57% of the measured size.", "clean_interface": {"method": "r²SCAN", "surface_cells_of_wire_and_partner": [4, 1], "angle_between_their_shortest_lattice_vectors_deg": 0.0, "wire_strain_percent": 0, "partner_principal_strains_percent": [2.8, 2.8], "wire_thickness_A": 14.3, "partner_thickness_A": 10.9, "wire_atoms_in_a_full_layer": 12, "wire_atoms_added_at_the_interface": 3, "wires_outer_layers": [{"atoms": 3, "spacing_from_the_partners_first_layer_A": 0.12}, {"atoms": 12, "spacing_from_the_partners_first_layer_A": 2.1}], "pairs_across_the_interface": {"Cu-O": {"shortest_A": 1.81, "within_2.38_A": {"pairs_per_nm2": 18.1, "mean_A": 1.93}}, "Cu-Si": {"shortest_A": 2.73, "within_2.92_A": {"pairs_per_nm2": 9.0, "mean_A": 2.76}}}, "work_of_separation_J_m2": 4.25, "parted_face": "The faces keep the interface's own arrangement or number of atoms, so they aren't both perfect.", "work_of_adhesion_against_a_perfect_face_J_m2": 3.77, "work_of_parting_one_layer_within_the_wire_J_m2": 3.17, "bonds_that_the_partners_bare_face_formed_A": {"O-O": [1.61, 1.61, 1.61]}, "found_by": "learned potentials' searches over translations and the number of the wire's atoms, with the lowest forms relaxed in r²SCAN. The orientation and termination were chosen, and the interface was kept sharp."}, "doubts": ["Some of these results are doubtful; see the notes after them."], "in_the_perfect_crystal": [{"form": "in place of Cu", "r²SCAN": {"site_without_the_guest": {"neighbours": "12 Cu at a mean 2.53 Å", "Voronoi_volume_A3": 11.4}, "guest_to_neighbours_A": {"Cu": [2.57, 2.57, 2.57, 2.57, 2.57, 2.57, 2.57, 2.57, 2.57, 2.57, 2.57, 2.57]}, "guest_Voronoi_volume_A3": 12.0, "largest_move_of_the_host_A": 0.04, "guest_Bader_charge_e": 1.39, "guest_Hirshfeld_moment_muB": 0.0}, "PBEsol": {"guest_Hirshfeld_moment_muB": 0.0}, "RPBE": {"guest_Hirshfeld_moment_muB": 0.0}}], "at_the_interface": [{"form": "in place of Cu, 1.0 Å from the plane, towards the SiO2 (the roomiest site)", "such_places_per_nm2": 4.52, "r²SCAN": {"site_without_the_guest": {"neighbours": "2 O at a mean 1.81 Å and 4 Cu at a mean 2.66 Å", "Voronoi_volume_A3": 13.3}, "guest_off_that_site_A": 1.41, "guest_to_neighbours_A": {"O": [1.79, 1.91, 2.0, 2.19], "Cu": [2.46, 2.98, 3.07]}, "guest_Voronoi_volume_A3": 11.4, "largest_move_of_the_host_A": 0.88, "guest_Bader_charge_e": 1.99, "guest_Hirshfeld_moment_muB": 0.0, "segregation_energy_eV": -3.41}, "PBEsol": {"guest_Hirshfeld_moment_muB": 0.0}, "RPBE": {"guest_Hirshfeld_moment_muB": 0.0}}, {"form": "interstitial, with an atom of Cu pushed out of its site, 1.0 Å from the plane, towards the SiO2", "such_places_per_nm2": 4.52, "r²SCAN": {"site_without_the_guest": {"neighbours": "2 O at a mean 1.81 Å and 4 Cu at a mean 2.66 Å", "Voronoi_volume_A3": 13.3}, "guest_off_that_site_A": 1.56, "guest_to_neighbours_A": {"O": [1.78, 1.95, 1.96]}, "guest_Voronoi_volume_A3": 11.5, "largest_move_of_the_host_but_for_the_pushed_atom_A": 1.1, "guest_Bader_charge_e": 1.98, "guest_Hirshfeld_moment_muB": 0.0, "segregation_energy_eV": -3.01}}, {"form": "in place of Cu, on the plane", "such_places_per_nm2": 4.52, "r²SCAN": {"site_without_the_guest": {"neighbours": "10 Cu at a mean 2.50 Å and 4 O at a mean 3.39 Å", "Voronoi_volume_A3": 12.9}, "guest_off_that_site_A": 1.44, "guest_to_neighbours_A": {"O": [1.86, 1.87], "Cu": [2.53, 2.66, 2.66, 2.78, 2.93, 3.0, 3.1]}, "guest_Voronoi_volume_A3": 13.8, "largest_move_of_the_host_A": 1.92, "guest_Bader_charge_e": 1.76, "guest_Hirshfeld_moment_muB": 0.0, "segregation_energy_eV": -1.92}}, {"form": "in place of Cu, 3.3 Å from the plane (the tightest site)", "such_places_per_nm2": 4.52, "r²SCAN": {"site_without_the_guest": {"neighbours": "12 Cu at a mean 2.52 Å", "Voronoi_volume_A3": 11.2}, "guest_to_neighbours_A": {"Cu": [2.49, 2.49, 2.53, 2.53, 2.55, 2.56, 2.57, 2.57, 2.57, 2.59, 2.59, 2.64]}, "guest_Voronoi_volume_A3": 11.8, "largest_move_of_the_host_A": 0.11, "guest_Bader_charge_e": 1.39, "guest_Hirshfeld_moment_muB": 0.0, "segregation_energy_eV": -0.2}}], "lowest_form": {"segregation_energy_eV": {"r²SCAN": -3.41, "PBEsol": -3.29, "RPBE": -3.04}, "agreement": "The methods agree on the sign. In r²SCAN, PBEsol and RPBE the interface binds the guest. They span 0.37 eV, or 11% of the largest.", "second_code": "On the same structures and the relaxations' k-points, VASP's r²SCAN differs from our DFT code's by -0.050 eV, or 1.5% of the value."}, "cohesion": {"method": "The cell is parted between its two materials by 13 Å of vacuum, with a dipole correction, and relaxed. The change in the work of separation is the guest's energy on the faces less that in its lowest form at the interface (Rice and Wang's measure), so a positive one strengthens it and a negative one embrittles it. This is ideal brittle parting, with no plasticity, and it matters only as far as the guest gathers there. r²SCAN relaxed 5 of the potential's forms on the faces. The two materials stay joined at the cell's second interface.", "lab_check": "This sort missed its lab check, of the sign of a guest's effect on adhesion. With the guest in the lowest form that counted on either face, r²SCAN (in some cases r²SCAN+rVV10) had the right sign in 12 of 13 cases where it lowers a measured adhesion, and in 6 of 11 where it raises one (3 of 11 before we found values on oxides' faces unsound, and stopped counting them). With the guest kept on the wire's face those were 9 of 13 and 9 of 11. Most of the measurements are loose, and a bare face can be far more reactive than a real one.", "doubts": ["The bare oxygen-rich face is far more reactive than a real one, and the lowest way of pairing its oxygens wasn't searched for.", "Some of these results are doubtful; see the notes after them."], "with_the_guest_on_the_face_of_the_wire": {"form": "in place of Cu, 1.9 Å beneath the outermost plane of the face of Cu, which is only of adatoms", "r²SCAN": {"site_without_the_guest": {"neighbours": "12 Cu at a mean 2.51 Å", "Voronoi_volume_A3": 11.1}, "guest_to_neighbours_A": {"Cu": [2.45, 2.45, 2.45, 2.54, 2.55, 2.55, 2.59, 2.59, 2.59, 2.59, 2.59, 2.59]}, "guest_Voronoi_volume_A3": 11.7, "largest_move_of_the_host_A": 0.1, "guest_Bader_charge_e": 1.38, "guest_Hirshfeld_moment_muB": 0.0, "change_in_work_function_eV": -0.03, "segregation_energy_eV": -0.63}, "PBEsol": {"guest_Hirshfeld_moment_muB": 0.0}, "RPBE": {"guest_Hirshfeld_moment_muB": 0.0}, "change_in_work_of_separation_eV_per_guest": {"r²SCAN": 2.78, "PBEsol": 2.66, "RPBE": 2.41}, "at_this_coverage": {"r²SCAN": {"J_m2": 0.67, "percent_of_the_clean_work": 15.8}}, "agreement": "The methods agree on the sign. In r²SCAN, PBEsol and RPBE it raises the work of this parting, which may not be the easiest. They span 0.37 eV, or 13% of the largest."}, "with_the_guest_on_the_face_of_the_other_material": "No value is given. That parting may be the easier one.", "notes_on_the_results": {"doubts": ["The clean Cu parts more easily within itself, so this isn't where the joint would break, and its own atoms may also gain by staying on the other face."]}}, "structure": {"about": "The lowest form at the interface, relaxed in r²SCAN, in Å, from the guest outwards. The interface is normal to z.", "cell": [[7.585, 4.379, 0.0], [-7.585, 4.379, 0.0], [0.928, 1.624, 25.148]], "atoms": "Ti 0.00 0.00 0.00; O 0.30 1.77 0.00; O -1.90 -0.04 0.20; O 1.91 -0.30 0.50; O -0.56 -1.53 1.47; Cu -0.46 -0.33 -2.40; Si -2.19 -1.47 0.92; Cu 0.76 1.87 -2.19; Cu 2.04 -0.28 -2.28; Si 0.22 3.07 0.98; Si 0.39 -1.75 2.81; Si 2.77 -1.58 1.07; Cu 0.72 -2.45 -2.33; Cu -1.77 1.88 -2.30; Cu 3.42 0.77 -0.30; O -0.85 2.72 2.13; O -2.53 -2.62 -0.13; O 1.85 -2.19 2.28; O 0.47 -0.36 3.63; Cu -1.81 -2.49 -2.11; Cu -3.00 -0.28 -2.29; O 1.71 3.27 1.62; O -3.27 -1.54 2.12; O 2.36 1.50 3.42; Cu 0.79 0.44 -4.35; Cu 3.26 1.92 -2.39; O 4.18 -1.05 1.65; Si -2.32 2.88 2.78; Cu 3.28 -2.50 -2.11; O -2.79 1.48 3.42; O -0.27 -2.98 3.58; Cu -1.75 0.43 -4.35; Si 1.34 0.76 4.45; Cu -0.52 -1.79 -4.34; O -4.56 1.69 -0.07; Si 2.81 2.90 2.76; Cu -0.48 2.63 -4.24; Cu 2.04 -1.78 -4.29; Cu 4.53 -0.33 -2.29; O 0.34 1.85 5.12; Cu 2.02 2.61 -4.35; Cu 3.31 0.41 -4.34; Cu -2.99 -1.76 -4.30; Cu 0.75 -3.96 -4.31; Si -3.75 0.78 4.53; O 2.22 0.03 5.59; Cu -5.55 -0.33 -2.37; Cu -4.28 0.44 -4.29; O -4.74 -0.31 3.86; O -2.23 -2.50 5.22; Cu -6.16 0.81 -0.29; O -2.81 0.06 5.61; O 2.88 -2.48 5.19; Cu 4.54 -1.78 -4.28; Cu 0.78 -1.05 -6.35; Cu -0.48 1.16 -6.37; O 5.32 -0.33 3.88; Cu -1.75 -1.04 -6.39; Cu 2.06 1.14 -6.39; Si -2.35 -1.32 6.33; Si 0.16 2.95 6.31; Si 2.71 -1.33 6.32; O -0.90 -1.09 6.98; Cu -3.02 1.15 -6.37; Cu -0.49 -3.25 -6.37; O -0.37 4.35 5.70; Cu 5.85 0.43 -4.21; Cu 0.77 3.33 -6.37; Cu 3.31 -1.06 -6.36; Cu 7.10 -0.28 -2.08; O 7.42 -0.07 0.04; Cu 2.04 -3.25 -6.36; Cu -4.27 -1.04 -6.35; O 1.60 -1.82 7.37; O -0.94 2.45 7.36; Si 6.29 0.72 4.63; O 1.60 3.22 6.97; Cu 4.59 1.14 -6.34; O 4.14 -1.07 7.00; Si 0.17 -1.59 8.09; Cu -0.47 -0.32 -8.41; Cu 5.83 -1.05 -6.31; Cu 0.79 1.87 -8.43; Cu 2.05 -0.33 -8.43; Cu -1.75 1.87 -8.41; Cu 0.78 -2.52 -8.42; O 4.14 2.57 7.39; Si -2.36 2.79 8.09; Cu -3.01 -0.32 -8.43; Cu -1.74 -2.52 -8.42; Si 2.69 2.79 8.09; O 0.35 -0.43 9.23; O 2.21 1.47 8.89; O -0.32 -2.91 8.89; Cu 3.31 -2.52 -8.42; O -2.84 1.47 8.89; Cu 4.58 -0.33 -8.40; Cu -0.49 -4.71 -8.42; Cu -4.26 -2.51 -8.42; Cu -5.53 -0.33 -8.41; Cu 0.53 1.32 10.26; O -4.70 -0.43 9.23; Cu 0.78 0.39 -10.48; Cu -1.73 0.40 -10.46; Cu -0.47 -1.79 -10.48; O 5.41 -0.43 9.23; Cu -0.86 -0.93 10.70; Cu 1.74 -0.97 10.61; Cu -0.47 2.58 -10.49; Cu 2.05 -1.80 -10.49; Cu -2.00 1.23 10.62; Cu 3.33 0.39 -10.45; Cu -3.00 -1.80 -10.49; Cu 0.53 -3.15 10.62; Cu 3.06 1.23 10.62; Cu -3.31 -0.97 10.61; Cu -0.79 3.41 10.61; Cu 0.80 -3.99 -10.45; Cu -4.52 1.32 10.26; Cu -4.28 0.39 -10.48; Cu -1.75 -3.99 -10.48; Cu 1.67 3.45 10.70; Cu 4.20 -0.93 10.70; Cu 4.58 -1.79 -10.48; Cu 5.59 1.32 10.26; Cu -5.53 -1.79 -10.48; Cu 0.79 -1.07 -12.55; Cu -0.48 1.09 -12.57; Cu -1.71 -1.05 -12.54; Cu 2.07 1.10 -12.48; Cu -2.99 1.10 -12.48; Cu -0.46 -3.28 -12.48; Cu 3.34 -1.06 -12.54; Cu 2.04 -3.29 -12.57; Cu -4.27 -1.07 -12.55; Cu -3.01 -3.29 -12.57; Cu 5.84 -1.07 -12.55; Cu -6.77 -1.06 -12.54"}, "notes_on_the_results": {"doubts": ["A form that counts at the interface moves three or more of the host's atoms by over 0.6 Å in this narrow cell, so its energy may depend on the coverage. "]}, "run_times": ["relaxations with the learned potential PET-MAD, which propose the guest's sites, 3 runs (108 to 138 atoms): 96 to 466 s each on 16 vCPUs (AMD EPYC, Intel Xeon).", "r²SCAN relaxation in our DFT code, 9 runs (108 to 138 atoms): 102 to 1,695 s each on 8 vCPUs (AMD EPYC, Intel Xeon).", "r²SCAN single point, with a search for lower electronic states, in our DFT code, 2 runs (108 to 138 atoms): 44 s each on one H200.", "r²SCAN single point, with a search for lower electronic states, in our DFT code, 7 runs (108 to 139 atoms): 35 to 57 s each on one H100.", "PBEsol stresses of the perfect crystal, for its lattice, in our DFT code (1 atoms): 4 s on 16 vCPUs (AMD EPYC).", "PBEsol single point, with a search for lower electronic states, in our DFT code, 6 runs (108 to 138 atoms): 28 to 45 s each on one H100.", "PBEsol single point, with a search for lower electronic states, in our DFT code (108 atoms): 24 s on one H200.", "RPBE stresses of the perfect crystal, for its lattice, in our DFT code (1 atoms): 5 s on 16 vCPUs (AMD EPYC).", "RPBE single point, with a search for lower electronic states, in our DFT code, 4 runs (108 to 138 atoms): 30 to 48 s each on one H200.", "r²SCAN relaxation in our DFT code, 6 runs (138 to 139 atoms): 218 to 2,061 s each on 16 vCPUs (AMD EPYC, Intel Xeon).", "RPBE single point, with a search for lower electronic states, in our DFT code, 3 runs (138 atoms): 27 to 49 s each on one H100.", "r²SCAN relaxation in our DFT code, 8 runs (138 atoms): 17 to 56 s each on one H100.", "r²SCAN single point, with a search for lower electronic states, in our DFT code (138 atoms): 839 s on 16 vCPUs (AMD EPYC)."]}